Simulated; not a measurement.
{"formula": "CaPaBr6", "space_group": "C2/m", "property": "refractive index and optical absorption", "method": {"name": "r²SCAN+rVV10 by independent particles, moved to HSE06's gap, without excitons, local fields, phonons or spin–orbit coupling", "program": "dft", "known_error": "We have no test on magnets, and in our tests on 54 other crystals with direct gaps over 1.2 eV, it missed the refractive index measured below the gap by 3% on average."}, "notes": ["Spin–orbit coupling, which is left out, splits a partly filled f shell, and may change the gap and this spectrum markedly.", "The onsets share the error of HSE06's gap. We have no test on such magnets, and in our tests on four magnetic dioxides of actinides HSE06 missed the measured gap by 0.3 eV on average.", "Coordinates of k are in the reciprocal axes of the conventional cell.", "The remaining notes are on the crystal's structure and ground state.", "Few compounds of Pa have been made, so a missing competing phase is likelier than usual.", "A partly filled 5f shell has several states in r²SCAN, and a calculation can end in one that is up to 0.1 eV per atom above the lowest, with another gap and another ranking of the magnetic orders.", "r²SCAN puts the filled 5f levels of protactinium too high and the empty ones too low, so the real gap may be much wider than r²SCAN's, as it was by 1.5 to 2 eV in our tests of three dioxides.", "With spin–orbit coupling a gap in r²SCAN+rVV10 is usually too narrow, so it needn't be nearer the real one than the gap without.", "r²SCAN+rVV10 can choose the wrong magnetic order, or give one to a crystal that really has none."], "caution": "Some of these results are doubtful; see the notes after them.", "values": {"refractive_index_at_long_wavelengths": 1.79, "electronic_permittivity": 3.21, "refractive_index_at_589_nm": 1.82, "refractive_index_at_589_nm_by_polarisation": {"along b": 1.8, "at 12° from c": 1.83, "at 30° from a": 1.84}, "birefringence_at_long_wavelengths": 0.033, "birefringence_at_589_nm": 0.036, "abbe_number": 36, "onset_of_direct_absorption_at_1_per_μm_eV": 4.44, "onset_above_band_gap_eV": 1.22, "onset_of_direct_absorption_at_10_per_μm_eV": 5.6, "direct_absorption_at_589_nm_per_μm": 0, "efficiency_of_an_ideal_solar_cell_0.5_μm_thick_by_direct_absorption_percent": 0.3}, "structure": {"cell": {"a": 7.051, "b": 11.718, "c": 7.032, "beta": 107.21}, "sites": [["Ca", "2a", 0, 0, 0], ["Pa", "2d", 0, 0.5, 0.5], ["Br", "4i", 0.2494, 0, 0.7407], ["Br", "8j", 0.2407, 0.3348, 0.7476]], "relaxed_in": "r²SCAN+rVV10", "starting_structure": "a calculated one from the Open Quantum Materials Database"}, "ground_state": {"method": "r²SCAN+rVV10", "program": "dft", "energy_above_hull_meV_per_atom": 21, "magnetic_order": "ferromagnetic", "kind_of_order_is_decided_in_this_method": false}, "notes_on_the_results": {"notes": ["Every transition is moved up by 2.08 eV, which makes the least direct gap 3.23 eV, as in HSE06. That is also its band gap, to within 0.02 eV.", "The transition across r²SCAN+rVV10's least direct gap, at the zone-boundary point k = (0, 1, 0.5), is forbidden or nearly so: its Kane energy 2|p|²/m is under 0.01 eV. No transition at that point up to 3.0 eV higher has a mean Kane energy of 1 eV.", "Direct absorption that is under 1 per μm, but can still matter in a thick piece, begins at the least direct gap of 3.23 eV.", "Some polarisation reaches 1 per μm at 4.32 eV, and at 4.64 eV all of them do, a spread of 0.32 eV. The first polarisation lies at 26° from a and the last at 38° from c, 84° apart.", "Up to 10 eV, the mean ε₂, smoothed by 0.1 eV, has peaks of 0.27 at 4.9 eV, 2.0 at 6.2 eV and 4.8 at 7.8 eV.", "The shift exceeds the gap that it corrects, so the strength of the absorption near the edge is uncertain. Where that absorption is strong, the index is uncertain too, even at long wavelengths. In a magnet one shift for all transitions is crude, and those within an ion's own shell, which colour many such crystals, are missing. Local fields would lower the index and the absorption most for light polarised perpendicular to its layers. In our tests on four layered semiconductors, that index less the one within the layers was 0.2 to 0.6 too high, so a large birefringence may be half the real one, and a small one many times too small or of the wrong sign. With Pa, spin–orbit coupling could lower the edge by anything from almost nothing to about 1.2 eV, and no value from this spectrum is corrected for that. If p, d or f levels of Pa form a band edge, spin–orbit coupling mixes them, which can brighten a weak or forbidden transition, though not one that parity forbids, and can shrink the spread between polarisations. r²SCAN+rVV10 misplaces the f levels of Pa, so the transitions from or to them are unreliable.", "The remaining notes are on the crystal's structure and ground state.", "The ground state's moments on protactinium are the spins alone, without the orbital moments that spin–orbit coupling brings. The real moments on protactinium, and their order, may be quite different, or they may vanish.", "The magnetic order is undecided, since the lowest states are too close to rank with confidence.", "The gap depends on the order: in r²SCAN+rVV10 and on the same k-points, another state, with opposed spins and no net moment, has a gap that is 0.07 eV wider."]}, "run_times": {"this_property": ["HSE06 single point with band energies, 2 runs (8 atoms, 3×3×3 k-mesh, bands at 7 k-points, spin-polarised): 89 s to 2.0 min each on 16 vCPUs (AMD EPYC).", "PBEsol+U single point, 2 runs (8 atoms, 8 k-points, spin-polarised): 5 to 7 s each on 4 vCPUs (AMD EPYC).", "PBEsol+U search for the lowest filling of the orbitals (8 atoms, 8 k-points, spin-polarised, light settings): 12 s on 4 vCPUs (AMD EPYC).", "r²SCAN+rVV10 single point with independent-particle optics, 2 runs (8 atoms, 192 k-points, spin-polarised): 36 s (1 k-point for the optics, 31 empty bands) and 5.4 min (65 empty bands, k·p interpolation between the k-points) on 16 vCPUs.", "Together these used 2.6 vCPU-hours."]}}